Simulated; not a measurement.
{"formula": "Te2O3F2", "space_group": "P-1", "property": "point defect", "of": {"defect": "Sb on Te's site", "site": ["Te", "2i", 0.364, 0.0279, 0.7552]}, "method": {"name": "r²SCAN+rVV10 supercell at one k-point, searched from several starting structures in PBEsol, corrected for its size, and set against HSE06's band edges", "program": "VASP 6.6.1, with our DFT code for the band edges and the permittivity, and pydefect 0.10.1 for the correction", "known_error": "Twenty donors' levels were 0.15 eV from measured ones on average, but the seven deeper than 0.1 eV were 0.4 off and the worst 1.4; formation energies were 0.5 eV off for Schottky and Frenkel pairs, nearly all in halides, and a like calculation of neutral oxygen vacancies was 0.8 eV off."}, "notes": ["The remaining notes are on the crystal's structure and ground state.", "The gap in r²SCAN+rVV10 is typically 20 to 30% too narrow, by our tests."], "caution": "Some of these results are doubtful; see the notes after them.", "structure": {"cell": {"a": 5.073, "b": 6.225, "c": 6.821, "alpha": 98.32, "beta": 110.6, "gamma": 92.58}, "sites": [["Te", "2i", 0.1189, 0.4026, 0.2151], ["Te", "2i", 0.364, 0.0279, 0.7552], ["O", "2i", 0.0104, 0.8726, 0.7044], ["O", "2i", 0.14, 0.6838, 0.0665], ["O", "2i", 0.3874, 0.1504, 0.0699], ["F", "2i", 0.1762, 0.4606, 0.708], ["F", "2i", 0.3897, 0.8019, 0.5224]], "relaxed_in": "r²SCAN+rVV10", "starting_structure": "a calculated one from the Materials Project"}, "values": {"host_band_gap_eV": 4.66, "stable_charges": [1, -1], "further_charges_may_be_stable": true, "transition_levels": [{"charges": "+1/-1", "above_valence_band_eV": 1.63, "below_conduction_band_eV": 3.03}], "formation_energy_with_fermi_level_at_valence_band_top_eV": {"+1": -0.48, "-1": 2.79}, "formation_energy_with_fermi_level_in_mid_gap_eV": 0.46, "growth_for_these_energies": {"favours_the_defect": "most", "chemical_potentials_from_elements_at_0_K_eV": {"Sb": -2.3, "Te": -1.09}, "in_equilibrium_with": ["solid TeOF₂ from the Materials Project", "solid SbO₂ from the Materials Project"]}}, "ground_state": {"method": "r²SCAN+rVV10", "program": "our DFT code", "energy_above_hull_meV_per_atom": 0, "magnetic_order": "none"}, "notes_on_the_results": {"notes": ["Charges from +1 to −1 were calculated, in a supercell of 70 atoms whose images lie 9.9 Å apart. There, at one mean-value k-point, away from Γ, VASP relaxed ten defect structures with PBEsol, and then, with r²SCAN+rVV10, the best at each charge that the defect held. A relaxation stops, often at its first step in the second functional, once it is predicted to gain under 4 meV more in the first or 8 meV in the second, and that gain is counted. One that runs out of steps may have up to 50 meV left. The size correction (after Kumagai and Oba) uses a static permittivity of 8 to 21 by axis. Of two sites it is on the one that is lowest at a charge of −1, by 0.05 eV in PBEsol. Its other charges were started only there, and on another site its levels may differ.", "Aligned by the mean electrostatic potential, HSE06's valence-band top lies 0.54 eV below r²SCAN+rVV10's, and its conduction-band bottom 0.32 eV above r²SCAN+rVV10's, whose gap is 3.80 eV with the supercell's settings. These values leave out spin–orbit coupling, which narrows the ground state's gap by 0.06 eV. Unless it is said below, a deep level stays put while those edges move, so its depth changes by that edge's shift.", "The level (+1/−1) takes more than one electron at once, but there the charge 0 lies 0.08 eV higher with its hole self-trapped (and its self-interaction taken out), so near that a negative U isn't shown.", "At a charge of −1, it has 3 O at 1.99 to 2.31 Å and 1 F at 2.07 Å, where Te had 3 O at 1.89 to 2.13 Å and 1 F at 2.01 Å. At a charge of +1, it has 2 F at 1.94 to 1.97 Å and 4 O at 1.95 to 2.14 Å, where Te had 3 O at 1.89 to 2.13 Å and 1 F at 2.01 Å, and lies 0.5 Å off the site, and one F atom has moved 1.0 Å towards the defect's site.", "The following capture's numbers are only for information, and aren't settled, since one of its two states is never stable. At a charge of 0 the defect can capture an electron from the conduction-band bottom, which frees 3.10 eV. The atoms then move, by 3.8 amu^½ Å in mass-weighted distance, and give 1.06 eV to phonons, so the emission peaks at 2.04 eV. Of that relaxation, 0.36 eV is the correction for the cell's size, mostly for the ions' polarisation beyond it. The motion and its forces are only those within the cell. By the forces that set off that motion, the phonons' mean energy is 60 meV, and so the Huang–Rhys factor is 18. That makes the band 0.59 eV wide at half its height in the cold, and 0.65 eV at 300 K. The two states' parabolas cross 0.98 eV up, which is the classical barrier to capture without light. Any error in HSE06's gap passes into these energies. This capture is at the level (0/−1), 1.55 eV above the valence-band top and 3.10 eV below the conduction-band bottom. That isn't among the levels above, since the state at a charge of 0 misses being stable by 0.08 eV where it comes nearest. In that state the hole traps itself. 41% of its orbital is on one Sb, with 10% on one F and 24% in all on three O nearby. The Sb's 3 bonds to O, of 1.99 to 2.31 Å, shorten by between 0.05 and 0.20 Å, and its bond to F, of 2.07 Å, shortens by 0.07 Å. The Sb moves 0.18 Å relative to those neighbours. Another bond of 2.29 Å, between one O and one Te, lengthens by 0.16 Å.", "With the Fermi level at the valence-band top, the formation energy is 1.23 eV at a charge of 0. By these runs that charge is never stable.", "F₂ and O₂ are taken as no richer than at 1000 K and 1 bar, and all else is at 0 K. With the Fermi level less than 0.48 eV above the valence-band top, or less than 1.87 eV below the conduction-band bottom, its energy is below zero, so it would form until it had pushed the Fermi level back.", "Only the nearest neighbours are listed, so longer bonds may be left out. HSE06 often makes so wide a gap too narrow, by a few tenths of an eV or, in the widest, by over 2 eV, so levels may lie further from one edge or both than is given, and one just inside the true gap may be missed. The edges' error also passes into the formation energies of charged states, and of those with a shallow or localised carrier."]}, "run_times": {"this_property": ["Our DFT code, r²SCAN single point (14 atoms, 48 k-points): 10 s on 4 vCPUs (AMD EPYC).", "Our DFT code, r²SCAN single point (14 atoms, 210 k-points): 9 s on 16 vCPUs (AMD EPYC).", "Our DFT code, r²SCAN single point with band energies, 2 runs (14 atoms): 8 s (112 k-points, bands at 4 k-points) and 11 s (48 k-points, bands at 179 k-points) on 16 vCPUs (AMD EPYC).", "Our DFT code, r²SCAN single point with band energies, 2 runs (14 atoms, 48 k-points): 11 s (bands at 15 k-points) and 12 s (bands at 38 k-points) on 4 vCPUs (AMD EPYC).", "Our DFT code, HSE06 single point with band energies (14 atoms, 36 k-points, bands at 6 k-points): 83 s on 16 vCPUs (AMD EPYC).", "Our DFT code, r²SCAN DFPT Γ-point phonons, permittivity and Born charges with their ground state (14 atoms, 48 k-points, further k-points of its own for the field's response): 34 s on 16 vCPUs (AMD EPYC).", "pydefect, finite-size charge corrections, 16 runs: 2 to 4 s each on 4 vCPUs, summing to 44 s.", "Its runs, timed or not, include those on the perfect crystal, and any on an element, but not those behind its hull of competing phases."]}}